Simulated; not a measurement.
{"formula": "La3FeGa5", "space_group": "P-62m", "property": "altermagnetism and spin splitting", "method": {"name": "r²SCAN", "program": "dft", "known_error": "Its classing of a given order agreed with a second analysis for all 137 antiferromagnets in our tests, so it is as sure as the calculated order and structure."}, "notes": ["These values belong to the calculated collinear order, which may well not be the real one, and another order would have others.", "The remaining notes are on the crystal's structure and ground state.", "r²SCAN puts the magnetic metals Cr, Fe and Co too low in energy beside many of their compounds, so one that has been made can seem unstable, most of all where that element is among its competing phases.", "r²SCAN can give a metal moments that are too large, or that the real one lacks, and can choose the wrong order."], "caution": "The crystal's structure or ground state is in some doubt; see the notes after the results.", "structure": {"cell": {"a": 7.293, "c": 4.397}, "sites": [["La", "3f", 0.4069, 0, 0], ["Fe", "1a", 0, 0, 0], ["Ga", "2d", "1/3", "2/3", 0.5], ["Ga", "3g", 0.768, 0, 0.5]], "relaxed_in": "r²SCAN", "starting_structure": "a guess, made by putting other elements into a known structure and scaling its cell"}, "values": {"is_altermagnet": false, "largest_spin_moment_within_a_sphere_μB": 2.75}, "ground_state": {"method": "r²SCAN", "program": "dft", "energy_above_hull_meV_per_atom": 183, "magnetic_order": "antiferromagnetic"}, "notes_on_the_results": {"notes": ["In the calculated order, spins are opposed in all of the Fe–Fe pairs at 4.40 Å. The real crystal's pattern can be another.", "It isn't an altermagnet, since a translation takes one spin's atoms to the other's, which makes the two spins' bands the same at every k-point. None of the orders that were searched is one.", "The remaining notes are on the crystal's structure and ground state.", "In its magnetic order, a distortion strains the crystal by up to 0.3% and shifts atoms by up to 0.05 Å, which is averaged out in the structure that is given."]}}